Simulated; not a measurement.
{"formula": "HfV2", "space_group": "Fd-3m", "property": "the elastic constants, and the bulk, shear and Young's moduli", "method": {"name": "small strains, starting from the crystal as relaxed in BEEF-vdW", "program": "VASP 6.6.1", "run_in": "BEEF-vdW", "as_run": ["VASP strained the relaxed crystal, in BEEF-vdW."], "by_quantity": ["elastic constant C₁₁, elastic constant C₁₂, elastic constant C₁₃, elastic constant C₃₃, elastic constant C₄₄, elastic constant C₆₆: BEEF-vdW; from a calculation that gave no moduli"], "in_general": "The cell is strained slightly along each independent direction, its atoms are relaxed, and the elastic constants are read from the stresses, in the ground state's own method and magnetic order. The moduli are Hill's means for a dense polycrystal at 0 K. They say how a perfect crystal gives at first, and nothing of when it yields or breaks. Our DFT code, VASP or ABINIT gives the forces and stresses, and our own scripts fit the constants to them. Outside our DFT code they also relax the atoms, and they correct VASP's stress for its cutoff."}, "notes": ["VASP strained the relaxed crystal, in BEEF-vdW."], "values": {"bulk_modulus_in_GPa": null, "shear_modulus_in_GPa": null, "Young's_modulus_in_GPa": null}, "structure": {"origin_choice": 2, "cell": {"a": 7.326}, "sites": [["Hf", "8a", 0.125, 0.125, 0.125], ["V", "16d", 0.5, 0.5, 0.5]], "relaxed_in": "BEEF-vdW", "starting_structure": "a measured one from the Crystallography Open Database"}, "notes_on_the_results": {"notes": ["Elastic constants in GPa (atoms relaxed under strains of about 2%): C₁₁ = 142, C₁₂ = 147, C₄₄ = −0.8.", "The crystal is mechanically unstable, and has no moduli: a strain in the proportions ε₁ = ε₂ = −0.5, ε₃ = 1 lowers its energy."], "on_the_method": {"caveats": ["The crystal is mechanically unstable, and has no moduli: a strain in the proportions ε₁ = ε₂ = −0.5, ε₃ = 1 lowers its energy."]}}, "run_times": {"this_calculation": ["The learned potential PET-OMat, finite-difference Hessian to precondition DFT's relaxation, 2 runs (6 atoms): 9 to 10 s each on 4 vCPUs (Intel Xeon).", "VASP, BEEF-vdW relaxation in a fixed cell for the elastic constants, 2 runs (6 atoms, 13×13×13 k-mesh, 2 steps): 8.3 to 10 min each on 16 vCPUs (AMD EPYC).", "Together these used 4.9 vCPU-hours."]}}